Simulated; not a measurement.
{"material": "amorphous La₀.₈Ta₀.₂O₁.₇ on InGaAs₂", "family": "amorphous insulators on silicon, germanium and other cubic channels", "design": {"channel": "InGaAs2", "host": "La", "guest": "Ta", "share": 0.2, "nitrogen": 0}, "what": "one periodic stack of amorphous La₀.₈Ta₀.₂O₁.₇ and InGaAs₂(001), with two interfaces", "formula": "Ga24In24La37Ta9As40O90", "method": "A stack is periodic, with two abrupt interfaces on InGaAs₂(001), and has no native oxide, interlayer, hydrogen or fixed charge. Both of the channel's faces end in Ga and In. The insulator has just enough extra anions to take the electrons of the faces' cut bonds. The channel is an unstrained, ordered cell of eight atoms, and not a random alloy. The insulator was melted and quenched between the faces by the learned potential PET-MAD, with every mass set to 25 u, under restraints that keep the channel whole, its back bonds free of anions, the anions apart and the film unpolarised. Then r²SCAN relaxed it for up to about eight steps at one k-point, with the channel's inner planes held, and lined up the two sides by the potentials at their atoms. The insulator's edges are medians over 6 cells of the glass alone, which PET-MAD quenched and r²SCAN relaxed. They are from PBE0 with 1/ε∞ of exact exchange, in one snapshot of PET-MAD's zero-point and 300 K vibrations. The channel's edges are HSE06's at r²SCAN's lattice, with the valence edge raised as spin–orbit coupling raises r²SCAN's. The code is our DFT code, but for the channel's lattice and spin–orbit shift and the glass's ε∞, which are VASP's.", "check_against_measurements": {"summary": "This method failed its check, against internal photoemission from one group on 12 channels and photoemission from seven groups on silicon. Between channels, a change in the insulator's conduction edge over the channel's valence edge was 0.68 eV off (root mean square), where 0.5 was allowed and predicting no change gives 0.70. A change of insulator was 0.69 eV off for electrons, against 0.64, and 0.87 for holes, against 0.92. Without silica, both were about twice as far off as predicting no change. Against internal photoemission, the conduction edges of insulators other than silica lay 0.5 eV too low on silicon, on average, and 0.5 eV too high on germanium. Barriers for holes were 0.7 eV too high on average, and Al₂O₃'s and HfO₂'s on silicon 0.9 to 2.3 eV too high. Nine of the alloy channels weren't compared, SiGe among them. The channel's gap, which the barrier for electrons subtracts, is unchecked, as are the density, the permittivity and the bonds.", "properties": {}}, "caveats": ["The potential feels no long-range field, and it sets where the ions near the interface end up, and so the interface's dipole. Melting eight pairs again in r²SCAN moved their mean barriers by up to 0.7 eV, and the standard errors leave that out.", "A stack has a gap if r²SCAN gives it over 0.3 eV at its one k-point. The others are averaged in, and the mean is unsound if they are the majority.", "By our own rule, a cell is partly crystallised if its cations' strongest Bragg peak is over half a perfect crystal's. Glassy ones have 0.15 to 0.4 of it, and some lie between.", "The hybrid's gaps of these glasses can miss those of real films by about 2 eV either way. Silica's is 9.9 eV against a measured 8.9 (Afanas'ev and Stesmans, 2000)."], "this_stack": {"electron_barrier_ev": 2.738, "hole_barrier_ev": 2.227, "r2scan_gap_at_one_k_point_ev": 1.55}, "mean_of_all_stacks": {"electron_barrier_ev": 2.931, "hole_barrier_ev": 2.033, "percent_with_a_gap": 100.0}, "partly_crystallised": false, "strongest_bragg_peak_of_the_cations": 0.268, "mean_atom_of_the_channel_faces": {"bonds_to_insulator_anions": 2.125, "bonds_to_insulator_cations": 0.0, "bonds_along_the_face": 0.0, "share_with_under_four_bonds": 0.0}, "largest_force_left_ev_angstrom": 0.097, "quench_ps": 13.8, "structure_from_learned_potential": {"lattice_angstrom": [[11.782, 0.0, 0.0], [0.0, 11.782, 0.0], [0.0, 0.0, 33.153]], "sites_fractional": [["Ga", 0.0265, 0.0286, 0.4464], ["In", 0.2296, 0.2347, 0.4422], ["Ga", 0.9944, 0.5024, 0.4478], ["In", 0.2669, 0.7717, 0.4563], ["Ga", 0.4794, 0.9933, 0.4446], ["In", 0.7846, 0.2895, 0.446], ["Ga", 0.5086, 0.5219, 0.4415], ["In", 0.7255, 0.7393, 0.4441], ["As", 0.1127, 0.3818, 0.4014], ["As", 0.3829, 0.1295, 0.3997], ["As", 0.1189, 0.8735, 0.4045], ["As", 0.3756, 0.6366, 0.402], ["As", 0.6147, 0.3746, 0.4029], ["As", 0.8907, 0.1362, 0.4019], ["As", 0.6111, 0.8823, 0.4005], ["As", 0.8856, 0.6338, 0.403], ["Ga", 0.0024, 0.2547, 0.355], ["In", 0.2474, 0.9966, 0.3561], ["Ga", 0.0033, 0.7553, 0.3566], ["In", 0.2512, 0.5029, 0.3562], ["Ga", 0.5013, 0.2507, 0.3551], ["In", 0.7541, 0.0056, 0.3567], ["Ga", 0.4983, 0.7515, 0.3557], ["In", 0.752, 0.5035, 0.3568], ["As", 0.1151, 0.125, 0.3109], ["As", 0.385, 0.375, 0.3109], ["As", 0.1151, 0.625, 0.3109], ["As", 0.385, 0.875, 0.3109], ["As", 0.6151, 0.125, 0.3109], ["As", 0.885, 0.375, 0.3109], ["As", 0.6151, 0.625, 0.3109], ["As", 0.885, 0.875, 0.3109], ["Ga", 0.0, 0.0, 0.2665], ["In", 0.25, 0.25, 0.2665], ["Ga", 0.0, 0.5, 0.2665], ["In", 0.25, 0.75, 0.2665], ["Ga", 0.5, 0.0, 0.2665], ["In", 0.75, 0.25, 0.2665], ["Ga", 0.5, 0.5, 0.2665], ["In", 0.75, 0.75, 0.2665], ["As", 0.1151, 0.375, 0.2221], ["As", 0.385, 0.125, 0.2221], ["As", 0.1151, 0.875, 0.2221], ["As", 0.385, 0.625, 0.2221], ["As", 0.6151, 0.375, 0.2221], ["As", 0.885, 0.125, 0.2221], ["As", 0.6151, 0.875, 0.2221], ["As", 0.885, 0.625, 0.2221], ["Ga", 0.0, 0.25, 0.1777], ["In", 0.25, 0.0, 0.1777], ["Ga", 0.0, 0.75, 0.1777], ["In", 0.25, 0.5, 0.1777], ["Ga", 0.5, 0.25, 0.1777], ["In", 0.75, 0.0, 0.1777], ["Ga", 0.5, 0.75, 0.1777], ["In", 0.75, 0.5, 0.1777], ["As", 0.1151, 0.125, 0.1333], ["As", 0.385, 0.375, 0.1333], ["As", 0.1151, 0.625, 0.1333], ["As", 0.385, 0.875, 0.1333], ["As", 0.6151, 0.125, 0.1333], ["As", 0.885, 0.375, 0.1333], ["As", 0.6151, 0.625, 0.1333], ["As", 0.885, 0.875, 0.1333], ["Ga", 0.0054, 0.9949, 0.0892], ["In", 0.2544, 0.2512, 0.0869], ["Ga", 0.9982, 0.5029, 0.0903], ["In", 0.2511, 0.7519, 0.0874], ["Ga", 0.5027, 0.0065, 0.0863], ["In", 0.7499, 0.2435, 0.0881], ["Ga", 0.5011, 0.5005, 0.0864], ["In", 0.7532, 0.7435, 0.0878], ["As", 0.1133, 0.3837, 0.0459], ["As", 0.3986, 0.1408, 0.0396], ["As", 0.1278, 0.8887, 0.0415], ["As", 0.3847, 0.6296, 0.0389], ["As", 0.621, 0.3694, 0.0408], ["As", 0.8846, 0.1082, 0.0442], ["As", 0.6254, 0.8754, 0.0416], ["As", 0.8892, 0.6182, 0.0403], ["Ga", 0.0107, 0.2364, 0.0077], ["In", 0.2643, 0.0227, 0.9945], ["Ga", 0.0149, 0.7554, 0.0017], ["In", 0.2099, 0.5375, 0.0006], ["Ga", 0.5234, 0.2526, 0.9881], ["In", 0.7914, 0.9549, 0.9949], ["Ga", 0.4757, 0.7888, 0.0002], ["In", 0.7997, 0.4377, 0.0011], ["Ta", 0.3633, 0.4216, 0.9097], ["La", 0.6614, 0.8376, 0.6144], ["O", 0.963, 0.8332, 0.5718], ["O", 0.9282, 0.9615, 0.4818], ["O", 0.0785, 0.5911, 0.4827], ["O", 0.3808, 0.9038, 0.4727], ["La", 0.5261, 0.6483, 0.5277], ["La", 0.6208, 0.1634, 0.6065], ["O", 0.1124, 0.6661, 0.9723], ["O", 0.392, 0.5896, 0.8919], ["O", 0.4822, 0.8078, 0.5705], ["O", 0.5391, 0.5664, 0.5954], ["O", 0.0953, 0.3818, 0.5472], ["O", 0.0199, 0.6605, 0.6349], ["La", 0.7309, 0.4859, 0.6297], ["O", 0.506, 0.2898, 0.7866], ["La", 0.0845, 0.4618, 0.6131], ["Ta", 0.4916, 0.7232, 0.8955], ["O", 0.0762, 0.8532, 0.9031], ["O", 0.4602, 0.3971, 0.8616], ["O", 0.1834, 0.109, 0.8455], ["La", 0.4924, 0.4991, 0.795], ["La", 0.74, 0.0084, 0.5025], ["O", 0.738, 0.6832, 0.6585], ["O", 0.5469, 0.7467, 0.9487], ["O", 0.7651, 0.9718, 0.9323], ["O", 0.4037, 0.6132, 0.6901], ["O", 0.267, 0.3116, 0.8885], ["O", 0.5131, 0.8122, 0.655], ["O", 0.9031, 0.1206, 0.6762], ["O", 0.7269, 0.235, 0.5031], ["O", 0.6803, 0.4884, 0.8178], ["O", 0.7262, 0.2428, 0.8669], ["O", 0.8972, 0.3048, 0.9749], ["La", 0.657, 0.4239, 0.8863], ["O", 0.7643, 0.6429, 0.7499], ["La", 0.5184, 0.8901, 0.7976], ["O", 0.9312, 0.7609, 0.8033], ["O", 0.0653, 0.9798, 0.784], ["O", 0.8952, 0.4052, 0.4735], ["La", 0.8978, 0.061, 0.6082], ["O", 0.4519, 0.1063, 0.6477], ["La", 0.3799, 0.701, 0.6225], ["O", 0.9086, 0.8915, 0.7335], ["Ta", 0.0629, 0.7965, 0.6128], ["O", 0.8493, 0.5122, 0.884], ["O", 0.1275, 0.1203, 0.4734], ["O", 0.3324, 0.9251, 0.7682], ["La", 0.2429, 0.5009, 0.5148], ["O", 0.161, 0.8412, 0.5047], ["O", 0.5878, 0.3399, 0.6448], ["O", 0.1864, 0.5393, 0.6756], ["O", 0.5805, 0.8647, 0.7314], ["O", 0.3124, 0.0729, 0.9331], ["La", 0.6491, 0.1596, 0.8098], ["O", 0.9249, 0.9662, 0.8508], ["O", 0.7281, 0.0053, 0.5696], ["La", 0.8049, 0.1721, 0.9261], ["La", 0.9125, 0.6871, 0.7069], ["La", 0.7351, 0.6961, 0.8254], ["O", 0.5512, 0.0718, 0.4852], ["O", 0.2284, 0.0718, 0.6816], ["La", 0.0854, 0.6107, 0.7956], ["O", 0.2742, 0.7972, 0.6836], ["O", 0.7588, 0.801, 0.5019], ["La", 0.1412, 0.1596, 0.9149], ["La", 0.214, 0.9162, 0.8284], ["O", 0.5992, 0.1586, 0.9531], ["La", 0.7547, 0.6804, 0.94], ["La", 0.4188, 0.4042, 0.613], ["Ta", 0.2518, 0.6441, 0.7094], ["O", 0.0299, 0.9067, 0.6506], ["O", 0.2448, 0.2815, 0.6089], ["La", 0.5422, 0.2819, 0.7133], ["O", 0.6978, 0.9993, 0.65], ["La", 0.1229, 0.9253, 0.7171], ["O", 0.9047, 0.8255, 0.9684], ["La", 0.173, 0.1961, 0.5453], ["La", 0.7969, 0.4492, 0.7594], ["La", 0.5948, 0.6757, 0.7131], ["Ta", 0.9051, 0.2752, 0.6919], ["La", 0.4347, 0.9498, 0.7], ["O", 0.2978, 0.2915, 0.4977], ["O", 0.6133, 0.6188, 0.4645], ["O", 0.6263, 0.6261, 0.8848], ["O", 0.042, 0.3226, 0.6632], ["Ta", 0.972, 0.4289, 0.8673], ["O", 0.974, 0.5401, 0.743], ["O", 0.213, 0.7947, 0.5941], ["O", 0.3606, 0.8193, 0.8902], ["O", 0.2783, 0.528, 0.584], ["Ta", 0.2998, 0.153, 0.6406], ["O", 0.261, 0.5493, 0.7565], ["La", 0.3186, 0.895, 0.5408], ["O", 0.7174, 0.4939, 0.9499], ["O", 0.8375, 0.7735, 0.8885], ["Ta", 0.8978, 0.9179, 0.7928], ["O", 0.3416, 0.6858, 0.5099], ["O", 0.8514, 0.0852, 0.7836], ["O", 0.4572, 0.4706, 0.4923], ["O", 0.571, 0.0923, 0.742], ["O", 0.9533, 0.4051, 0.8131], ["O", 0.5436, 0.6905, 0.7916], ["O", 0.3416, 0.2888, 0.6799], ["O", 0.8873, 0.4712, 0.5899], ["La", 0.0283, 0.181, 0.8044], ["O", 0.7549, 0.2475, 0.7217], ["O", 0.4573, 0.3565, 0.9483], ["La", 0.1929, 0.684, 0.9041], ["O", 0.1305, 0.1615, 0.9843], ["La", 0.4843, 0.007, 0.9196], ["O", 0.1189, 0.728, 0.7338], ["O", 0.797, 0.236, 0.6042], ["O", 0.493, 0.2726, 0.5662], ["O", 0.3965, 0.9021, 0.9766], ["O", 0.9872, 0.2785, 0.8849], ["La", 0.3477, 0.2253, 0.8276], ["La", 0.9792, 0.7805, 0.5012], ["La", 0.8884, 0.3253, 0.5438], ["O", 0.0956, 0.5267, 0.8679], ["O", 0.5908, 0.4687, 0.7346], ["O", 0.4923, 0.0765, 0.8432], ["O", 0.1883, 0.7308, 0.8348], ["O", 0.9876, 0.1562, 0.559], ["O", 0.9663, 0.0578, 0.9245], ["O", 0.8377, 0.4255, 0.6833], ["O", 0.9883, 0.2776, 0.7395], ["La", 0.7486, 0.0271, 0.7171], ["O", 0.2707, 0.0629, 0.5925], ["O", 0.2504, 0.4962, 0.9411], ["Ta", 0.9274, 0.9066, 0.9044], ["La", 0.1787, 0.3568, 0.7195], ["La", 0.5072, 0.2689, 0.4991], ["O", 0.2043, 0.2713, 0.7805], ["O", 0.7364, 0.8947, 0.7982], ["O", 0.5717, 0.8333, 0.8653]]}, "structure_after_r2scan": {"lattice_angstrom": [[11.782, 0.0, 0.0], [0.0, 11.782, 0.0], [0.0, 0.0, 33.153]], "sites_fractional": [["Ga", 0.0241, 0.0202, 0.444], ["In", 0.228, 0.2274, 0.4426], ["Ga", 0.9924, 0.4978, 0.4461], ["In", 0.2643, 0.7631, 0.4569], ["Ga", 0.4763, 0.9835, 0.4443], ["In", 0.7821, 0.2838, 0.4441], ["Ga", 0.5097, 0.5133, 0.4416], ["In", 0.7211, 0.7334, 0.4451], ["As", 0.1137, 0.3772, 0.401], ["As", 0.383, 0.1257, 0.3997], ["As", 0.1207, 0.8682, 0.4032], ["As", 0.3781, 0.6326, 0.4023], ["As", 0.6142, 0.3705, 0.4013], ["As", 0.8908, 0.1329, 0.4003], ["As", 0.6087, 0.8754, 0.4], ["As", 0.8836, 0.6328, 0.4025], ["Ga", 0.0018, 0.2531, 0.3547], ["In", 0.247, 0.9956, 0.3561], ["Ga", 0.0023, 0.7538, 0.3565], ["In", 0.2514, 0.502, 0.3566], ["Ga", 0.4992, 0.2482, 0.355], ["In", 0.7515, 0.0023, 0.3572], ["Ga", 0.4967, 0.7481, 0.3555], ["In", 0.751, 0.5025, 0.3568], ["As", 0.1151, 0.125, 0.3109], ["As", 0.385, 0.375, 0.3109], ["As", 0.1151, 0.625, 0.3109], ["As", 0.385, 0.875, 0.3109], ["As", 0.6151, 0.125, 0.3109], ["As", 0.885, 0.375, 0.3109], ["As", 0.6151, 0.625, 0.3109], ["As", 0.885, 0.875, 0.3109], ["Ga", 0.0, 0.0, 0.2665], ["In", 0.25, 0.25, 0.2665], ["Ga", 0.0, 0.5, 0.2665], ["In", 0.25, 0.75, 0.2665], ["Ga", 0.5, 0.0, 0.2665], ["In", 0.75, 0.25, 0.2665], ["Ga", 0.5, 0.5, 0.2665], ["In", 0.75, 0.75, 0.2665], ["As", 0.1151, 0.375, 0.2221], ["As", 0.385, 0.125, 0.2221], ["As", 0.1151, 0.875, 0.2221], ["As", 0.385, 0.625, 0.2221], ["As", 0.6151, 0.375, 0.2221], ["As", 0.885, 0.125, 0.2221], ["As", 0.6151, 0.875, 0.2221], ["As", 0.885, 0.625, 0.2221], ["Ga", 0.0, 0.25, 0.1777], ["In", 0.25, 0.0, 0.1777], ["Ga", 0.0, 0.75, 0.1777], ["In", 0.25, 0.5, 0.1777], ["Ga", 0.5, 0.25, 0.1777], ["In", 0.75, 0.0, 0.1777], ["Ga", 0.5, 0.75, 0.1777], ["In", 0.75, 0.5, 0.1777], ["As", 0.1151, 0.125, 0.1333], ["As", 0.385, 0.375, 0.1333], ["As", 0.1151, 0.625, 0.1333], ["As", 0.385, 0.875, 0.1333], ["As", 0.6151, 0.125, 0.1333], ["As", 0.885, 0.375, 0.1333], ["As", 0.6151, 0.625, 0.1333], ["As", 0.885, 0.875, 0.1333], ["Ga", 0.0043, 0.9945, 0.089], ["In", 0.2543, 0.2503, 0.0873], ["Ga", 0.999, 0.5011, 0.0905], ["In", 0.2503, 0.7516, 0.0871], ["Ga", 0.5019, 0.0062, 0.0863], ["In", 0.7489, 0.2432, 0.0879], ["Ga", 0.5005, 0.5002, 0.0865], ["In", 0.7533, 0.7427, 0.0882], ["As", 0.1107, 0.3785, 0.0469], ["As", 0.3946, 0.1384, 0.0405], ["As", 0.1232, 0.8855, 0.0415], ["As", 0.3816, 0.6257, 0.0396], ["As", 0.6153, 0.3672, 0.0416], ["As", 0.8783, 0.1025, 0.0449], ["As", 0.6227, 0.8734, 0.0438], ["As", 0.8852, 0.6125, 0.0422], ["Ga", 0.0061, 0.2304, 0.009], ["In", 0.2596, 0.0188, 0.9951], ["Ga", 0.0055, 0.7508, 0.0032], ["In", 0.2049, 0.5329, 0.0017], ["Ga", 0.515, 0.2497, 0.9886], ["In", 0.7823, 0.9487, 0.995], ["Ga", 0.4748, 0.7855, 0.0023], ["In", 0.7957, 0.4322, 0.0022], ["Ta", 0.352, 0.413, 0.9101], ["La", 0.6538, 0.8187, 0.6151], ["O", 0.9604, 0.8222, 0.5706], ["O", 0.9241, 0.9517, 0.4781], ["O", 0.0764, 0.5835, 0.4817], ["O", 0.3779, 0.8958, 0.4729], ["La", 0.5189, 0.6328, 0.5283], ["La", 0.6257, 0.1474, 0.6131], ["O", 0.1037, 0.6594, 0.9752], ["O", 0.3817, 0.5778, 0.892], ["O", 0.4743, 0.7896, 0.571], ["O", 0.5323, 0.553, 0.5954], ["O", 0.0904, 0.3651, 0.5445], ["O", 0.0092, 0.6318, 0.6292], ["La", 0.7276, 0.4738, 0.6297], ["O", 0.4765, 0.2822, 0.784], ["La", 0.0851, 0.4377, 0.6124], ["Ta", 0.4774, 0.7112, 0.9008], ["O", 0.0587, 0.8417, 0.9076], ["O", 0.4467, 0.3859, 0.8614], ["O", 0.1662, 0.1006, 0.846], ["La", 0.4848, 0.4877, 0.7934], ["La", 0.7408, 0.0023, 0.5031], ["O", 0.736, 0.6699, 0.6579], ["O", 0.5441, 0.7311, 0.9531], ["O", 0.7523, 0.9665, 0.9333], ["O", 0.3989, 0.6118, 0.6971], ["O", 0.2523, 0.3042, 0.89], ["O", 0.5071, 0.7911, 0.6552], ["O", 0.9248, 0.0876, 0.6819], ["O", 0.7278, 0.2273, 0.5011], ["O", 0.6691, 0.4651, 0.8173], ["O", 0.7126, 0.2345, 0.8699], ["O", 0.8926, 0.2998, 0.9772], ["La", 0.6433, 0.4154, 0.8867], ["O", 0.7723, 0.6199, 0.7494], ["La", 0.5175, 0.8794, 0.7972], ["O", 0.9279, 0.748, 0.8071], ["O", 0.0515, 0.9717, 0.7822], ["O", 0.8937, 0.3987, 0.4713], ["La", 0.8998, 0.0332, 0.612], ["O", 0.4527, 0.0759, 0.6462], ["La", 0.3726, 0.6777, 0.6243], ["O", 0.8933, 0.8696, 0.7354], ["Ta", 0.0561, 0.7707, 0.611], ["O", 0.8354, 0.5115, 0.8808], ["O", 0.1209, 0.1142, 0.4717], ["O", 0.3305, 0.9128, 0.7686], ["La", 0.2384, 0.4861, 0.5134], ["O", 0.157, 0.8318, 0.5042], ["O", 0.5858, 0.3297, 0.643], ["O", 0.1825, 0.5374, 0.6754], ["O", 0.5756, 0.8541, 0.7304], ["O", 0.2992, 0.0621, 0.9339], ["La", 0.6207, 0.16, 0.8119], ["O", 0.9195, 0.958, 0.8512], ["O", 0.7296, 0.011, 0.5703], ["La", 0.7931, 0.1691, 0.9284], ["La", 0.9127, 0.6659, 0.7042], ["La", 0.7342, 0.6705, 0.8253], ["O", 0.5535, 0.061, 0.4835], ["O", 0.227, 0.0525, 0.678], ["La", 0.0798, 0.6127, 0.7983], ["O", 0.2648, 0.7895, 0.684], ["O", 0.7572, 0.7953, 0.5022], ["La", 0.1273, 0.1501, 0.9151], ["La", 0.2044, 0.9148, 0.8241], ["O", 0.5918, 0.1545, 0.9552], ["La", 0.7474, 0.6697, 0.94], ["La", 0.4171, 0.3802, 0.6097], ["Ta", 0.2434, 0.6388, 0.7118], ["O", 0.0126, 0.8698, 0.6514], ["O", 0.2359, 0.2608, 0.6062], ["La", 0.5295, 0.2681, 0.7125], ["O", 0.7078, 0.9765, 0.6495], ["La", 0.097, 0.9238, 0.7141], ["O", 0.8915, 0.8173, 0.9708], ["La", 0.1672, 0.1762, 0.5444], ["La", 0.7961, 0.4242, 0.7555], ["La", 0.5956, 0.6637, 0.7143], ["Ta", 0.8832, 0.2469, 0.682], ["La", 0.4168, 0.9266, 0.6992], ["O", 0.297, 0.2771, 0.4983], ["O", 0.6149, 0.6081, 0.4654], ["O", 0.6161, 0.6211, 0.886], ["O", 0.0299, 0.3101, 0.6634], ["Ta", 0.9592, 0.4239, 0.8668], ["O", 0.9898, 0.5163, 0.7405], ["O", 0.2084, 0.7746, 0.5948], ["O", 0.3436, 0.7985, 0.9085], ["O", 0.2736, 0.5095, 0.5828], ["Ta", 0.3018, 0.1356, 0.6386], ["O", 0.2465, 0.5469, 0.7597], ["La", 0.3153, 0.8808, 0.5427], ["O", 0.7166, 0.4808, 0.95], ["O", 0.8222, 0.7697, 0.8893], ["Ta", 0.8868, 0.9021, 0.7941], ["O", 0.3362, 0.6703, 0.5084], ["O", 0.8324, 0.0663, 0.7842], ["O", 0.4569, 0.4563, 0.4913], ["O", 0.5668, 0.0787, 0.7497], ["O", 0.9426, 0.3976, 0.8126], ["O", 0.5481, 0.6784, 0.7906], ["O", 0.3562, 0.2675, 0.6711], ["O", 0.8797, 0.444, 0.5875], ["La", 0.0033, 0.1718, 0.8038], ["O", 0.7331, 0.2166, 0.709], ["O", 0.4497, 0.3522, 0.9488], ["La", 0.1813, 0.6787, 0.9063], ["O", 0.1252, 0.1566, 0.9856], ["La", 0.4732, 0.0002, 0.9192], ["O", 0.1077, 0.7253, 0.7343], ["O", 0.8154, 0.2184, 0.6266], ["O", 0.5027, 0.2472, 0.5665], ["O", 0.4044, 0.9084, 0.9823], ["O", 0.9733, 0.2751, 0.8863], ["La", 0.321, 0.2234, 0.8265], ["La", 0.9763, 0.7724, 0.5002], ["La", 0.8933, 0.3128, 0.5396], ["O", 0.0834, 0.5212, 0.8679], ["O", 0.5863, 0.4511, 0.7337], ["O", 0.4698, 0.074, 0.8446], ["O", 0.1875, 0.7298, 0.837], ["O", 0.9799, 0.1417, 0.5618], ["O", 0.9531, 0.0511, 0.9267], ["O", 0.8286, 0.4157, 0.6838], ["O", 0.9466, 0.2689, 0.7382], ["La", 0.7373, 0.008, 0.7194], ["O", 0.2751, 0.0464, 0.5882], ["O", 0.2417, 0.4892, 0.9428], ["Ta", 0.9139, 0.901, 0.9049], ["La", 0.1182, 0.3707, 0.7257], ["La", 0.509, 0.2537, 0.4997], ["O", 0.1706, 0.2625, 0.7814], ["O", 0.7293, 0.8687, 0.8013], ["O", 0.5325, 0.8311, 0.8688]]}, "definitions": "The barrier for holes is the channel's valence edge less the insulator's, and that for electrons is the insulator's conduction edge less the channel's. By our own rule, the glass's valence edge passes over one filled level for every 20 anions, which in oxides usually puts it 0.2 to 0.7 eV under the highest, and with nitrogen can put it further. Its conduction edge passes over up to as many empty levels that are spread over fewer than ten atoms.", "run_times": ["r²SCAN and HSE06 on the channel's crystal in our DFT code (8 atoms): 279 s on 16 vCPUs (AMD EPYC).", "melt, quench and vibrations of the glass with PET-MAD, 6 runs (92 atoms): 777 to 932 s each on 4 vCPUs (Intel Xeon).", "r²SCAN relaxation of the glass in our DFT code, 6 runs (92 atoms): 192 to 1,017 s each on 16 vCPUs (AMD EPYC, Intel Xeon).", "levels of the glass in our DFT code, once with HSE06 and twice with dielectric-dependent PBE0, 6 runs (92 atoms): 218 to 322 s each on 16 vCPUs (AMD EPYC).", "melt and quench of the insulator on the channel with PET-MAD, 10 runs (224 atoms): 436 to 1,439 s each on 16 vCPUs (AMD EPYC, Intel Xeon).", "r²SCAN relaxation of the stack in our DFT code, 10 runs (224 atoms): 288 to 660 s each on 16 vCPUs (AMD EPYC, Intel Xeon)."]}